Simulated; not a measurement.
{"defect": "La in place of Si", "place": "8.7 Å from the electrode's outer plane at interface 1, in the amorphous SiO₂", "stack": "amorphous SiO₂ between Mo(110) electrodes with 1.8 more O per nm²", "series": ["La in place of the oxide's cation, in a stack of amorphous SiO₂ between Mo(110) electrodes with 1.8 more O per nm², by its depth", "Impurities in place of the oxide's cation in the middle of the oxide, in a stack of amorphous SiO₂ between Mo(110) electrodes with 1.8 more O per nm², by the element", "La in place of the oxide's cation in the middle of the oxide, for amorphous SiO₂ between electrodes, by the electrode"], "model": "The clean cell has 210 atoms and an area of 112 Å², with sides of 10.3 and 10.9 Å. It repeats the electrode and the oxide with no vacuum, so it's a shorted capacitor with two interfaces, whose outer planes of metal are 19.5 Å apart. The electrode is 5 atomic planes of bcc Mo(110). It has r²SCAN's lattice. The oxide has 2 O atoms beyond its formula for each interface. The learned potential PET-MAD melted the oxide and cooled it over 19 ps to its bulk's density, with springs that kept the electrode whole, the silica fully bonded and the layers from mixing. r²SCAN took the lowest of 2 such stacks, tried 14 local disturbances on it (none of the last round lowered it by over 0.06 eV), and relaxed its atoms and period. It is one model, and a real interface has many structures. A barrier comes from a straight line through the oxide's inner potentials, extended towards the metal, though in a glass they can bend. ", "method": "Plane-wave PAW DFT, with waves that fade out about a cutoff of 510 eV and end at 561, a shifted 2×2×1 k-mesh and 0.2 eV of Gaussian smearing, extrapolated to none. The meta-GGA r²SCAN and the screened hybrid HSE06 each relaxed all the atoms, and the meta-GGA LAK is a single point on r²SCAN's structures. Each functional's last run had a search for lower electronic states, and a free spin unless a note says otherwise. A hybrid gives the oxide the widest gap of these, and is the least suited to the metal. The learned potential PET-MAD relaxed 11 starts at this site. r²SCAN relaxed 4 of the resulting forms, and then the lowest with its ions moved as for a higher and a lower charge. HSE06 began from r²SCAN's lowest, from any near rival of another charge, and with those moves if a level lay near the Fermi level. Before r²SCAN's lowest form was chosen, another learned potential relaxed 64 distortions of the best so far, which gave no new form to try. The lattice is the clean stack's. Every formation energy includes r²SCAN's step to a 4×4×1 mesh, which is −0.03 eV. The oxide's band edges are its bulk's in the same functional, lined up by the potential at its inner atoms. A glass's lie in the tails of its bands. The cell is neutral, so any charge on the defect comes from the electrodes, whose Fermi level sets it. Every value is for this cell's 8.9 × 10¹³ defects per cm², with no correction to a lone defect. Inside the oxide that density favours smaller charges, lowers a positive defect's levels and raises a negative one's. No value has vibrations or temperature.", "known_errors": "Against 10 measured barriers for electrons, in stacks with stoichiometric interfaces, HSE06 was 1.34 eV off on average (42% of their size), mostly too low. That failed our check, as it did no better between like cases than predicting no change. Against 8 measured barriers for electrons, in stacks with oxidised interfaces, HSE06 was 0.80 eV off on average (25% of their size), mostly too low. That failed our check, as it did no better between like cases than predicting no change. A defect's shift of the barrier had the measured sign in 9 of 9 cases in HSE06, as a median over sites, though 7 of those medians were under 0.1 eV. No formation energy or size of a shift was checked. Where this model's barriers differ from a real gate's, a defect inside the oxide can take another charge there, and its energy differs by about its charge times that. In r²SCAN, doubling the cell's area (at one k-point) lowered the formation energies of charged defects inside the oxide by 0.07 to 0.21 eV in HfO₂ (four cases, averaging 3.5% of their mean size) and by 0.4 to 0.5 eV in SiO₂ (three, 23%). It moved two in amorphous Al₂O₃ by −0.1 and +0.7 eV, the second of which had rebuilt the small cell's glass, and two at an interface by up to 0.06 eV. A harder search, from other random starts, agreed within 0.02 eV in 22 of 23 sampled cases, and lowered one O vacancy in a glass by 1.4 eV (23%). Both used only PET-MAD. Further starts from another learned potential lowered 5 of 50 cases by over 0.1 eV, by a median of 0.4 eV (19%) and up to 4.8, and the method says whether this case had those. No search annealed, so a lower form can still be missed, above all in a glass.", "notes": ["In HSE06 and r²SCAN the bonding also changed over 5 Å from the defect (Mo70–O208, Mo70–O207, Mo7–O154 and Mo11–O122), which is particular to this model, and the bands' shifts include that dipole. Atoms there moved by up to 0.9 Å, so in another cell the energy could differ by half an eV or more.", "By a continuum model that is good to about a factor of two, with a charge of −1 its periodic copies raise the formation energy by roughly 0.3 eV, against a lone defect's between the same electrodes.", "So the bands' shifts may include about that much of the stack's own rearrangement."], "conventions": "A formation energy exchanges atoms with double hcp La and Si. A solid element has its r²SCAN structure and no spin, and a hybrid's energy for a metal is a doubtful zero. Edges and peaks count from the Fermi level, and the near atoms' places from the defect, with z rising through the oxide from interface 1 to 2. The barrier runs from the Fermi level to the oxide's conduction edge, and HSE06's is for its own relaxed stack. The bands' shift fades towards a far electrode because the two are shorted. A peak is one in the density of Kohn–Sham states on the oxide's atoms near the defect, between −5 and +2.8 eV, and isn't a charge transition level. An orbital of both spins that lay wholly on those atoms would count as two states. The defect's charge state counts from the clean site, and is inferred from the count of electrons, the spin and the electrode's gain of Bader electrons, where those agree. Other charge states are given if they were found within 0.7 eV in r²SCAN, or 0.35 in HSE06. The electrode's gain is a tenth to four fifths of the charge, since the oxide's polarisation offsets part of it, and its outer layer can take part.", "the_site_in_the_clean_stack_in_r²SCAN": [{"atom": "Si123", "bonds_angstrom": ["O 1.60", "O 1.60", "O 1.60", "O 1.62"], "bader_charge": 3.37}], "formation_energy_eV": {"HSE06": 0.98, "LAK": 0.76, "r²SCAN": 0.84}, "inferred_charge_state": {"HSE06": "−1", "LAK": "−1", "r²SCAN": "−1"}, "electron_barrier_of_the_clean_interface_eV": {"HSE06": 2.97, "LAK": 2.46, "r²SCAN": 2.7}, "agreement_of_the_functionals": {"formation_energy": "the same sign in all, with a spread of 0.22 eV, or 26% of its mean size"}, "relaxed_structure": {"HSE06": {"bonds_angstrom": {"La211": {"O205": 2.16, "O142": 2.18, "O93": 2.28, "O136": 2.47, "O99": 2.64, "O153": 2.78}}, "new_bonds_between_host_atoms_angstrom": {"Mo70–O208": 2.31, "Si81–O136": 1.85}, "broken_bonds_angstrom": {"Mo70–O207": 2.78}, "largest_move_of_a_host_atom_angstrom": {"within 5 Å": 1.09, "beyond": 0.88}, "near_atoms_angstrom": {"La211": [0.0, 0.0, 0.0], "O205": [-2.03, -0.75, 0.09], "O142": [0.41, -0.53, 2.07], "O93": [0.03, 2.12, 0.82], "O136": [1.46, -1.97, -0.35], "O99": [2.32, 1.25, -0.06], "O153": [0.28, -1.1, -2.54], "Si98": [1.56, 2.41, 0.96], "Si184": [1.17, -2.36, -1.87], "Si140": [-3.01, -0.43, 1.28], "O126": [-2.37, 0.28, 2.61], "Si141": [0.46, -1.25, 3.47], "Si171": [3.2, 1.54, -1.39], "O166": [2.85, -1.92, 1.75], "O139": [0.06, 1.27, -3.69], "O130": [2.29, 2.21, 2.38], "O194": [-2.09, 2.27, -2.55]}}, "r²SCAN": {"bonds_angstrom": {"La211": {"O205": 2.18, "O142": 2.19, "O93": 2.28, "O136": 2.5, "O99": 2.65, "O153": 2.74}}, "new_bonds_between_host_atoms_angstrom": {"Mo7–O154": 2.25, "Mo11–O122": 2.43, "Mo70–O208": 2.33, "Si81–O136": 1.85}, "broken_bonds_angstrom": {"Mo70–O207": 2.77}, "largest_move_of_a_host_atom_angstrom": {"within 5 Å": 1.07, "beyond": 0.89}}}, "other_minima_without_the_electronic_search": {"r²SCAN": [{"eV_higher": 0.3, "bonded_to": "five O"}]}, "electrons": {"HSE06": {"oxide_edges_nearest_the_defect_in_the_clean_stack_eV": {"valence": -4.59, "conduction": 2.89}, "those_edges_as_the_layer_of_defects_shifts_them_eV": {"valence": -3.02, "conduction": 4.45}, "peaks_that_it_adds_in_that_gap": [{"eV": -2.78, "state": "filled", "states_on_the_near_atoms": 5.5, "mostly_on": ["O205", "O93", "O142"]}, {"eV": -2.3, "state": "filled", "states_on_the_near_atoms": 3.6, "mostly_on": ["O142", "O93", "O205"]}], "bader_electrons_gained_by_the_electrode": -0.46, "bader_charges": {"La211": 2.23, "O205": -1.55, "O142": -1.55, "O93": -1.55, "O136": -1.63, "O99": -1.68, "O153": -1.67}, "their_changes_from_the_clean_stack": {"O205": 0.12, "O142": 0.14, "O93": 0.11, "O136": 0.05, "O99": 0.0, "O153": 0.0}, "spin_on_the_near_atoms_muB": 0.0, "shift_of_the_oxide's_bands_eV_by_distance_from_that_interface": {"4 Å": 0.12, "7 Å": 0.68, "10 Å": 1.73, "13 Å": 1.04, "16 Å": 0.48}}, "LAK": {"oxide_edges_nearest_the_defect_in_the_clean_stack_eV": {"valence": -3.82, "conduction": 2.4}, "those_edges_as_the_layer_of_defects_shifts_them_eV": {"valence": -2.31, "conduction": 3.91}, "peaks_that_it_adds_in_that_gap": [{"eV": -2.1, "state": "filled", "states_on_the_near_atoms": 5.6, "mostly_on": ["O205", "O93", "O142"]}, {"eV": -1.62, "state": "filled", "states_on_the_near_atoms": 3.6, "mostly_on": ["O142", "O93"]}], "bader_electrons_gained_by_the_electrode": -0.47, "bader_charges": {"La211": 2.21, "O205": -1.56, "O142": -1.56, "O93": -1.57, "O136": -1.64, "O99": -1.7, "O153": -1.69}, "their_changes_from_the_clean_stack": {"O205": 0.13, "O142": 0.15, "O93": 0.13, "O136": 0.05, "O99": 0.01, "O153": 0.0}, "spin_on_the_near_atoms_muB": 0.0, "shift_of_the_oxide's_bands_eV_by_distance_from_that_interface": {"4 Å": 0.14, "7 Å": 0.65, "10 Å": 1.64, "13 Å": 0.99, "16 Å": 0.4}}, "r²SCAN": {"oxide_edges_nearest_the_defect_in_the_clean_stack_eV": {"valence": -3.72, "conduction": 2.64}, "those_edges_as_the_layer_of_defects_shifts_them_eV": {"valence": -2.21, "conduction": 4.15}, "peaks_that_it_adds_in_that_gap": [{"eV": -2.01, "state": "filled", "states_on_the_near_atoms": 5.6, "mostly_on": ["O205", "O93", "O142"]}, {"eV": -1.53, "state": "filled", "states_on_the_near_atoms": 3.5, "mostly_on": ["O142", "O93"]}], "bader_electrons_gained_by_the_electrode": -0.47, "bader_charges": {"La211": 2.19, "O205": -1.54, "O142": -1.55, "O93": -1.55, "O136": -1.63, "O99": -1.68, "O153": -1.68}, "their_changes_from_the_clean_stack": {"O205": 0.14, "O142": 0.15, "O93": 0.13, "O136": 0.05, "O99": 0.01, "O153": 0.0}, "spin_on_the_near_atoms_muB": 0.0, "shift_of_the_oxide's_bands_eV_by_distance_from_that_interface": {"4 Å": 0.14, "7 Å": 0.65, "10 Å": 1.65, "13 Å": 0.98, "16 Å": 0.4}}}, "run_times": ["search of the defect's forms with the learned potential PET-MAD (210 atoms): 150 s on 16 vCPUs (Intel Xeon).", "relaxation with r²SCAN, 8 runs (210 atoms): 91 to 1,881 s each on 16 vCPUs (AMD EPYC, Intel Xeon).", "single point with r²SCAN, 4 runs (210 atoms): 262 to 825 s each on 16 vCPUs (AMD EPYC).", "relaxations with a learned potential, and not DFT (210 atoms): 11 s on one shared H100.", "single point with HSE06, 3 runs (210 atoms): 164 to 191 s each on one H200.", "relaxation with HSE06 (210 atoms): 43 s on one H100.", "relaxation with HSE06, 2 runs (210 atoms): 44 to 57 s each on one H200.", "single point with LAK, 2 runs (210 atoms): 1,260 to 1,812 s each on 16 vCPUs (AMD EPYC, Intel Xeon)."]}